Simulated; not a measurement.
{"series": "Ti adatoms on Ru(0001), under strain", "what_changes": "the biaxial strain", "about": "These values are gathered from the members' own records, and the series may have further members that aren't given here. A pair of members is compared in the methods that have both. The methods disagree on it if two put it in opposite orders, each by more than any stated margin, and it's otherwise too close to tell if one is within that margin. Signs are counted likewise. A percentage is null where the mean size is within the margin. Agreement between methods doesn't show that they're right.", "quantities": [{"quantity": "barrier for hopping, in the easiest direction, in eV", "methods_and_checks": [{"for": ["3% of biaxial compression", "1.5% of biaxial compression", "1.5% of biaxial tension", "3% of biaxial tension"], "about": "Plane-wave PAW in the DFT code. Sites and paths were searched on a learned potential that was corrected to each member's first method, and were converged in every semilocal one, while any hybrid's values are single points. A barrier for hopping is the highest saddle on the lowest route that was found from the adatom's lowest site to a copy of it, less that site's energy. On flat faces, mostly of metals, r²SCAN+rVV10's barriers have a median error of 26% against 87 measurements, which misses our mark of 20%. No strained, capped, alloyed or partly covered metal was among them."}, {"for": ["no strain"], "about": "Plane-wave PAW in the DFT code. Sites and paths were searched on a learned potential that was corrected to each member's first method, and were converged in every semilocal one, while any hybrid's values are single points. A barrier for hopping is the highest saddle on the lowest route that was found from the adatom's lowest site to a copy of it, less that site's energy. On flat faces, mostly of metals, r²SCAN+rVV10's barriers have a median error of 26% against 87 measurements, which misses our mark of 20%."}], "members": [{"member": "3% of biaxial compression", "r²SCAN+rVV10": 0.37, "PBEsol": 0.361, "RPBE": 0.333}, {"member": "1.5% of biaxial compression", "r²SCAN+rVV10": 0.389, "PBEsol": 0.378, "RPBE": 0.35}, {"member": "no strain", "note": "Its own record lists a doubt.", "r²SCAN+rVV10": 0.396, "PBEsol": 0.385, "RPBE": 0.358}, {"member": "1.5% of biaxial tension", "r²SCAN+rVV10": 0.39, "PBEsol": 0.38, "RPBE": 0.354}, {"member": "3% of biaxial tension", "r²SCAN+rVV10": 0.397, "PBEsol": 0.37, "RPBE": 0.351}], "agreement": {"margin": 0.02, "all methods": {"on_each_member's_sign": {"agree": 5, "disagree": 0}, "on_each_pair's_order": {"agree": 1, "disagree": 0, "too_close_to_tell": 9}}, "PBEsol against r²SCAN+rVV10": {"on_each_member's_sign": {"agree": 5, "disagree": 0}, "on_each_pair's_order": {"agree": 1, "disagree": 0, "too_close_to_tell": 9}, "mean_difference": -0.0136, "mean_absolute_difference_as_percent_of_the_mean_size": 3.5, "mean_absolute_difference_in_changes_between_members_as_percent_of_their_mean_size": null}, "RPBE against r²SCAN+rVV10": {"on_each_member's_sign": {"agree": 5, "disagree": 0}, "on_each_pair's_order": {"agree": 1, "disagree": 0, "too_close_to_tell": 9}, "mean_difference": -0.0392, "mean_absolute_difference_as_percent_of_the_mean_size": 10.1, "mean_absolute_difference_in_changes_between_members_as_percent_of_their_mean_size": null}}}, {"quantity": "adsorption energy, in eV", "methods_and_checks": ["Plane-wave PAW in the DFT code. Sites and paths were searched on a learned potential that was corrected to each member's first method, and were converged in every semilocal one, while any hybrid's values are single points. An adsorption energy is from the clean slab and the free atom, and is negative where the atom binds. Against 26 measured adsorption energies of metal atoms, nearly all on metals, r²SCAN+rVV10's median error is 26% (0.53 eV; always guessing the measured median gives 15%), and it binds too strongly in 21. That misses our mark of 10%."], "members": [{"member": "3% of biaxial compression", "r²SCAN+rVV10": -5.707, "PBEsol": -6.561, "RPBE": -5.467}, {"member": "1.5% of biaxial compression", "r²SCAN+rVV10": -5.804, "PBEsol": -6.661, "RPBE": -5.545}, {"member": "no strain", "note": "Its own record lists a doubt.", "r²SCAN+rVV10": -5.879, "PBEsol": -6.739, "RPBE": -5.608}, {"member": "1.5% of biaxial tension", "r²SCAN+rVV10": -5.954, "PBEsol": -6.814, "RPBE": -5.671}, {"member": "3% of biaxial tension", "r²SCAN+rVV10": -6.002, "PBEsol": -6.858, "RPBE": -5.703}], "agreement": {"margin": 0.02, "all methods": {"on_each_member's_sign": {"agree": 5, "disagree": 0}, "on_each_pair's_order": {"agree": 10, "disagree": 0}}, "PBEsol against r²SCAN+rVV10": {"on_each_member's_sign": {"agree": 5, "disagree": 0}, "on_each_pair's_order": {"agree": 10, "disagree": 0}, "mean_difference": -0.857, "mean_absolute_difference_as_percent_of_the_mean_size": 14.6, "mean_absolute_difference_in_changes_between_members_as_percent_of_their_mean_size": 2.2}, "RPBE against r²SCAN+rVV10": {"on_each_member's_sign": {"agree": 5, "disagree": 0}, "on_each_pair's_order": {"agree": 10, "disagree": 0}, "mean_difference": 0.27, "mean_absolute_difference_as_percent_of_the_mean_size": 4.6, "mean_absolute_difference_in_changes_between_members_as_percent_of_their_mean_size": 19.2}}}]}